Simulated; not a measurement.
{"formula": "K2UNpS6", "space_group": "P2_1/c", "property": "magnetic ground state among collinear orders", "method": {"name": "r²SCAN+rVV10", "program": "dft", "known_error": "On compounds of Ce, Yb and the actinides in our tests, it told rightly whether a magnet has a net moment or is an antiferromagnet in 29 of 41, and gave moments to 30 of 43 that have no magnetic order."}, "notes": ["The moments are spins alone, and a site's is that within a sphere whose radius is about 0.4 of its atom's shortest bond.", "A label such as S1 counts that element's sites, in the structure's order.", "The values with spin–orbit coupling rest on a further run, with no atom moved and the spins started along c. All the others leave it out. A small change in an actinide's spin doesn't show that the coupling matters little.", "A partly filled 5f shell has several states in r²SCAN, and a calculation can end in one that is up to 0.1 eV per atom above the lowest, with another gap and another ranking of the magnetic orders.", "The moments on neptunium are the spins alone, without the orbital moment, which opposes the spin and is usually as large or larger. The real moments on neptunium, and their order, may be quite different, or they may vanish.", "r²SCAN puts the filled 5f levels of neptunium too high and the empty ones too low, so the real gap may be much wider than r²SCAN's.", "The ground state's two gaps alone don't show whether spin–orbit coupling has inverted the bands.", "With spin–orbit coupling a gap in r²SCAN+rVV10 is usually too narrow, unless the bands are inverted, so it needn't be nearer the real one than the gap without."], "caution": "Some of these results are doubtful; see the notes after them.", "structure": {"cell": {"a": 7.181, "b": 7.24, "c": 12.5, "beta": 125}, "sites": [["K", "4e", 0.2425, 0.0363, 0.75], ["U", "2a", 0, 0, 0], ["Np", "2d", 0.5, 0, 0.5], ["S", "4e", 0.174, 0.217, 0.4688], ["S", "4e", 0.2517, 0.7061, 0.4687], ["S", "4e", 0.3051, 0.008, 0.2443]], "relaxed_in": "r²SCAN+rVV10", "starting_structure": "a calculated one from the Alexandria database"}, "values": {"magnetic_order": "ferromagnetic", "kind_of_order_is_decided_in_this_method": true, "net_moment_μB_per_formula_unit": 3.0, "magnetisation_T": 0.13, "site_moments_μB": {"U": 0.16, "Np": 2.86, "S1": -0.05, "S2": -0.05, "S3": -0.05}, "with_spin_orbit": {"sizes_of_spin_moments_μB": {"U": 0.16, "Np": 2.68}, "net_spin_moment_μB_per_formula_unit": 2.84}, "without_it_on_the_same_k_points": {"sizes_of_spin_moments_μB": {"U": 0.16, "Np": 2.86}, "net_spin_moment_μB_per_formula_unit": 3.0}, "list_of_orders": [{"order": "parallel spins", "energy_meV_per_magnetic_atom": 0}, {"order": "spins opposed in none of the Np–Np pairs at 7.18 Å and 2/5 at 7.23 Å", "energy_meV_per_magnetic_atom": 3.7}, {"order": "spins opposed in all of the Np–Np pairs at 7.18 Å and 3/5 at 7.23 Å", "energy_meV_per_magnetic_atom": 4.0}, {"order": "spins opposed in none of the Np–Np pairs at 7.18 Å and 4/5 at 7.23 Å", "energy_meV_per_magnetic_atom": 4.6}]}, "ground_state": {"method": "r²SCAN+rVV10", "program": "dft", "energy_above_hull_meV_per_atom": 64}, "notes_on_the_results": {"notes": ["By their coarse meshes of k-points, the list's energies can be several meV off.", "The pairs that S bridges at over 140° are Np–S–U at 5.10 Å (157 to 158°) and 5.12 Å (160°).", "This is the lowest state found from nine collinear starts. The list's distances and energies, per Np, are from rougher runs with fewer k-points, on the structure relaxed from parallel spins. With the full k-points, and relaxed only where that promised a gain, the best other state of short period (spins opposed in all of the pairs at 7.18 Å and 3/5 at 7.23 Å) lies 4.3 meV per Np higher. An order that turns over less often, as with two layers up and two down, or unevenly, as with one spin in four, lies closer to parallel spins, at +3.8 meV per Np with the full k-points, but isn't counted as the best other state. The list leaves out further states, from +5.7 up."]}}